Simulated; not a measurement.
{"formula": "Rb3IF8", "space_group": "P6_3mc", "property": "relaxed structure and formation energy", "method": {"name": "r²SCAN", "program": "dft", "known_error": "On oxides and halides in our tests, it missed measured formation enthalpies by 0.07 eV per atom and volumes by 1% on average. Its competing phases and elements may have used any of our builds. Put on one zero, their energies agreed within 0.13 meV per atom in nine of ten, but about one magnetic run in fifty ended in another state."}, "notes": ["A learned potential took the relaxation's first steps, and DFT finished it. No distortion of lower symmetry was looked for, except any that an order of spins or orbitals brings, so the crystal may be unstable against one.", "The values with spin–orbit coupling rest on a further run, with no atom moved. All the others leave it out.", "The hull is built from a list of measured and predicted phases of these elements, in the same method. Most of those were relaxed by a learned potential and then loosely by DFT, which in a few left the potential's cell as it was.", "A label such as F1 counts that element's sites, in the structure's order.", "The formation energy is relative to bcc Rb, solid I₂ and F₂ molecules.", "The gap of a halide in r²SCAN is typically 25 to 35% too narrow, by our tests.", "With spin–orbit coupling a gap in r²SCAN is usually too narrow, so it needn't be nearer the real one than the gap without."], "structure": {"cell": {"a": 8.694, "c": 6.635}, "sites": [["Rb", "6c", 0.1543, 0.8457, 0], ["I", "2b", "1/3", "2/3", 0.499], ["F", "2a", 0, 0, 0.2423], ["F", "2b", "1/3", "2/3", 0.1753], ["F", "6c", 0.2004, 0.7996, 0.4216], ["F", "6c", 0.4339, 0.5661, 0.6973]], "relaxed_in": "r²SCAN", "before_relaxation": {"source": "a guess, made by putting other elements into another crystal's structure, and relaxing or resizing it with learned potentials", "space_group": "P6_3mc", "cell": {"a": 8.696, "c": 6.672}, "sites": [["Rb", "6c", 0.153, 0.847, 0], ["I", "2b", "1/3", "2/3", 0.495], ["F", "2a", 0, 0, 0.2449], ["F", "2b", "1/3", "2/3", 0.1731], ["F", "6c", 0.2003, 0.7997, 0.418], ["F", "6c", 0.4336, 0.5664, 0.6931]]}}, "values": {"formation_energy_eV_per_atom": -2.378, "energy_above_hull_meV_per_atom": 0, "cohesive_energy_eV_per_atom": 3.26, "band_gap_eV": 4.05, "gap_is_direct": true, "least_direct_gap_eV": 4.05, "density_g_per_cm3": 4.09, "volume_Å3_per_atom": 18.09, "magnetic_order": "none", "formation_energy_with_spin_orbit_eV_per_atom": -2.37, "band_gap_with_spin_orbit_eV": 3.62, "least_direct_gap_with_spin_orbit_eV": 3.62, "dimensions_of_bonding": 3, "is_polar": true, "nearest_neighbours_Å": {"I–F": 2.01, "Rb–F": 2.79}, "neighbours": {"Rb": "10 F at 2.79 to 3.44 Å [1 more F at 3.90 Å]", "I": "7 F (3 at 2.01, 3 at 2.07 and 1 at 2.15 Å)", "F1": "6 Rb (3 at 2.83 and 3 at 2.88 Å)", "F2": "1 I at 2.15 Å and 3 Rb at 2.94 Å", "F3": "1 I at 2.07 Å and 3 Rb (2 at 2.79 and 1 at 2.88 Å)", "F4": "1 I at 2.01 Å and 4 Rb (2 at 3.08 and 2 at 3.44 Å)"}, "lowest_mixture_of_other_formulas": [{"formula": "Rb2IF7", "space_group": "P-1", "share_of_atoms": 0.833, "formation_energy_eV_per_atom": -2.25, "structure_is_by_analogy": true}, {"formula": "RbF", "space_group": "Fm-3m", "share_of_atoms": 0.167, "formation_energy_eV_per_atom": -2.87, "structure_is_from": "the Materials Project"}], "energy_above_that_mixture_meV_per_atom": -25}, "notes_on_the_results": {"notes": ["Learned potentials relaxed some other structures of this formula and put them higher, and DFT didn't calculate them. The nearest is in space group Pm-3m, and is estimated to lie about 65 meV per atom higher.", "The relaxed crystal is itself among the listed phases, one built by analogy with a form of Rb₃AuF₈.", "No moments survive from a start with parallel spins.", "The band gap is direct, at K. The valence bands are as high at Γ, to within 0.01 eV."]}, "run_times": {"relaxation_and_ground_state": ["The learned potential PET-MAD, first guess at the structure, which DFT may not use (24 atoms): 9 s on 4 vCPUs (Intel Xeon).", "r²SCAN single point, 3 runs (24 atoms): from 13 s (3×3×3 k-mesh) to 38 s (36 k-points, spin-polarised) on 4 vCPUs (Intel Xeon), summing to 83 s.", "r²SCAN relaxation (24 atoms, 36 k-points, 6 steps): 11 s on 16 vCPUs (Intel Xeon).", "r²SCAN single point with band energies, 2 runs (24 atoms, 36 k-points): 9 s (bands at 44 k-points) and 21 s (bands at 27 k-points) on 16 vCPUs.", "r²SCAN single point with band energies (24 atoms, 36 k-points, bands at 13 k-points): 30 s on 4 vCPUs (Intel Xeon).", "r²SCAN+SOC single point with band energies, 2 runs (24 atoms, 3×3×3 k-mesh): 22 s (bands at 11 k-points) and 30 s (with a search for the band edges over many further k-points) on 16 vCPUs (Intel Xeon).", "Together these used 33 vCPU-minutes."]}}